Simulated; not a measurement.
{"formula": "NaInGeS4", "space_group": "Cmcm", "property": "band gap", "method": {"name": "HSE06, without phonons or spin–orbit coupling, but for the values that name the coupling", "program": "dft", "known_error": "In our tests on 150 semiconductors to which it gave 1 to 4 eV, HSE06 missed the measured gap by 0.3 eV on average, and was up to about 1 eV too narrow in ionic ones."}, "notes": ["Coordinates of k are in the reciprocal axes of the conventional cell."], "structure": {"cell": {"a": 7.63, "b": 11.706, "c": 7.464}, "sites": [["Na", "4a", 0, 0, 0], ["In", "4c", 0, 0.3625, 0.25], ["Ge", "4c", 0, 0.6402, 0.25], ["S", "8f", 0, 0.241, 0.5195], ["S", "8g", 0.2241, 0.5178, 0.25]], "relaxed_in": "r²SCAN+rVV10", "starting_structure": "a calculated one from the Alexandria database"}, "values": {"band_gap_eV": 2.53, "gap_type": "indirect", "valence_top_at": "zone-boundary point k = (0, 1, 0)", "conduction_bottom_at": "Γ", "least_direct_gap_eV": 2.64, "least_direct_gap_at": "Γ", "band_gap_with_spin_orbit_eV": 2.54}, "ground_state": {"method": "r²SCAN+rVV10", "program": "dft", "energy_above_hull_meV_per_atom": 34, "band_gap_eV": 1.82, "magnetic_order": "none"}, "notes_on_the_results": {"notes": ["The gap with spin–orbit coupling is HSE06's, plus the 0.01 eV that the coupling adds to the gap in r²SCAN on this structure."]}, "run_times": {"this_property": ["HSE06 single point with band energies (14 atoms, 36 k-points, bands at 3 k-points): 21 s on 16 vCPUs (Intel Xeon).", "r²SCAN single point, 2 runs (14 atoms): 11 s (36 k-points) and 22 s (128 k-points) on 4 vCPUs (Intel Xeon).", "r²SCAN single point with band energies (14 atoms, 36 k-points, bands at 55 k-points): 8 s on 16 vCPUs (Intel Xeon).", "r²SCAN single point with band energies (14 atoms, 36 k-points, bands at 14 k-points): 13 s on 4 vCPUs (Intel Xeon).", "r²SCAN+SOC single point with band energies (14 atoms, 36 k-points, with a search for the band edges over many further k-points): 30 s on 16 vCPUs (Intel Xeon).", "Together these used 19 vCPU-minutes.", "Of these, the runs added for a study of the band edges with spin–orbit coupling (methods run: r²SCAN, r²SCAN+SOC) used 13 vCPU-minutes.", "A calculation may also rest on runs that weren't added for it."]}}